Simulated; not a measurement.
{"formula": "Al2AsP", "space_group": "I-42d", "property": "phonon spectrum", "method": {"name": "harmonic phonons by finite displacements in r²SCAN", "program": "The DFT code for the forces and phonopy 4.13 for the interpolation, with our own scripts for the force constants and sums", "known_error": "In our tests of r²SCAN on insulators without moments, the highest optical frequency at Γ, without any longitudinal shift, was typically 1.3% from the measured one (91 crystals) and the entropy at 298 K 1.2% (62), with nine in ten within about 6 and 4%, but one soft polar mode was 30% too low."}, "notes": ["The force constants are from frozen waves at 4 distinct wavevectors, on a superlattice that is at least 11 Å across.", "The LO–TO splitting is from Born charges and ε∞ found by perturbation theory with r²SCAN.", "The optical frequencies at Γ are without the shift of the longitudinal modes.", "The sums over the modes are given whether or not the crystal survives to each temperature, and leave out anharmonicity and thermal expansion.", "An instability between the calculated wavevectors could be missed, as could a weak one to a uniform strain.", "The Debye temperature is that of a Debye spectrum with the same mean frequency, and can lie far from the usual one, which rests on the sound waves.", "The dispersion's lines are in the reciprocal axes of the conventional cell, and run from Γ up to the wave that doubles the primitive cell. A point with * is interpolated, which is least sure for the lowest branches, and can make a real mode imaginary. At ζ = 0 the longitudinal modes have their shift for that direction.", "Wavevectors q are in the reciprocal axes of the conventional cell.", "The remaining notes are on the crystal's structure and ground state.", "The gap in r²SCAN is typically 20 to 30% too narrow, by our tests."], "structure": {"cell": {"a": 5.578, "c": 11.148}, "sites": [["Al", "8d", 0.2611, 0.25, 0.125], ["As", "4a", 0, 0, 0], ["P", "4b", 0, 0, 0.5]], "relaxed_in": "r²SCAN", "starting_structure": "a calculated one from the Alexandria database"}, "values": {"has_imaginary_modes": false, "highest_frequency_cm-1": 468, "optical_frequencies_at_gamma_cm-1": [121, 121, 160, 167, 167, 174, 256, 256, 288, 340, 340, 350, 350, 351, 392, 393, 393, 406, 426, 426, 426], "highest_longitudinal_frequency_at_gamma_cm-1": 468, "frequencies_at_zone_boundary_cm-1": {"q = (1/2, 1/2, 0)": [89, 89, 91, 91, 111, 111, 162, 162, 226, 226, 278, 278, 347, 347, 359, 359, 376, 376, 398, 398, 413, 413, 429, 429], "q = (1/2, 0, 1/2)": [96, 109, 119, 124, 130, 140, 173, 176, 187, 217, 247, 263, 340, 344, 345, 347, 361, 378, 398, 400, 418, 420, 424, 445], "q = (0, 0, 1)": [98, 98, 103, 103, 121, 121, 140, 140, 195, 195, 276, 276, 336, 336, 356, 356, 394, 394, 405, 405, 411, 411, 451, 451]}, "dispersion_cm-1": {"(ζ, 0, 0)": {"ζ = 0": [0, 0, 0, 121, 121, 160, 167, 167, 174, 256, 256, 288, 340, 343, 350, 350, 351, 392, 393, 400, 406, 426, 426, 466], "ζ = 1/4*": [57, 66, 87, 127, 128, 145, 155, 170, 181, 251, 253, 276, 337, 337, 348, 352, 363, 382, 395, 402, 403, 420, 427, 461], "ζ = 1/2*": [98, 102, 112, 121, 141, 148, 163, 174, 185, 234, 235, 260, 342, 343, 345, 350, 364, 376, 399, 405, 413, 414, 426, 447], "ζ = 3/4*": [99, 105, 112, 119, 122, 135, 146, 156, 200, 205, 254, 267, 336, 339, 355, 355, 385, 389, 397, 410, 414, 424, 435, 436], "ζ = 1": [98, 98, 103, 103, 121, 121, 140, 140, 195, 195, 276, 276, 336, 336, 356, 356, 394, 394, 405, 405, 411, 411, 451, 451]}, "(ζ, ζ, 0)": {"ζ = 0": [0, 0, 0, 121, 121, 160, 167, 167, 174, 256, 256, 288, 340, 343, 350, 350, 351, 392, 393, 400, 406, 426, 426, 466], "ζ = 1/8*": [34, 46, 69, 120, 130, 149, 155, 172, 178, 253, 256, 282, 337, 341, 350, 351, 358, 390, 394, 399, 404, 424, 425, 462], "ζ = 1/4*": [64, 89, 108, 120, 123, 141, 144, 171, 176, 251, 263, 273, 336, 343, 351, 359, 367, 371, 396, 400, 407, 420, 425, 451], "ζ = 3/8*": [87, 95, 103, 109, 111, 122, 142, 175, 195, 244, 274, 275, 343, 345, 355, 360, 373, 373, 398, 400, 408, 419, 426, 437], "ζ = 1/2": [89, 89, 91, 91, 111, 111, 162, 162, 226, 226, 278, 278, 347, 347, 359, 359, 376, 376, 398, 398, 413, 413, 429, 429]}, "(0, 0, ζ)": {"ζ = 0": [0, 0, 0, 121, 121, 160, 167, 167, 174, 256, 256, 288, 340, 340, 350, 350, 359, 392, 393, 393, 406, 426, 426, 468], "ζ = 1/4*": [29, 29, 48, 121, 121, 155, 163, 163, 167, 259, 259, 280, 339, 339, 347, 357, 370, 386, 393, 393, 416, 424, 424, 467], "ζ = 1/2*": [56, 56, 92, 118, 118, 143, 153, 153, 153, 259, 266, 266, 338, 338, 348, 363, 387, 388, 392, 392, 419, 419, 429, 464], "ζ = 3/4*": [81, 81, 112, 112, 117, 129, 144, 144, 160, 230, 273, 273, 337, 337, 352, 361, 393, 393, 398, 401, 414, 414, 441, 458], "ζ = 1": [98, 98, 103, 103, 121, 121, 140, 140, 195, 195, 276, 276, 336, 336, 356, 356, 394, 394, 405, 405, 411, 411, 451, 451]}}, "density_of_states": {"bin_width_cm-1": 25, "percent_of_modes": [0, 0, 1, 6, 11, 7, 7, 2, 2, 4, 7, 1, 0, 10, 11, 8, 14, 6, 1]}, "mean_frequency_cm-1": 274, "mean_frequency_by_element_cm-1": {"Al": 307, "As": 179, "P": 302}, "debye_temperature_of_the_mean_frequency_K": 525, "widest_gap_cm-1": 47, "branch_groups": [{"branches": 12, "range_cm-1": [0, 288], "kinetic_energy_percent": {"As": 42, "Al": 33, "P": 25}}, {"branches": 12, "range_cm-1": [335, 468], "kinetic_energy_percent": {"Al": 67, "P": 25}}], "zero_point_energy_meV_per_atom": 50.9, "vibrational_free_energy_meV_per_atom": {"50 K": 51, "100 K": 49, "200 K": 38, "298 K": 18, "600 K": -83, "1000 K": -274}, "vibrational_entropy_J_per_K_mol_atoms": {"50 K": 1.5, "100 K": 6.0, "200 K": 15.6, "298 K": 23.4, "600 K": 39.4, "1000 K": 51.8}, "isochoric_heat_capacity_J_per_K_mol_atoms": {"50 K": 3.7, "100 K": 9.7, "200 K": 17.8, "298 K": 21.2, "600 K": 23.9, "1000 K": 24.6}, "isochoric_specific_heat_at_298_K_J_per_g_K": 0.53, "mean_on_site_force_constant_N_per_m": {"Al": 170, "As": 183, "P": 193}, "rms_displacement_along_one_axis_at_298_K_Å": {"Al": 0.087, "As": 0.081, "P": 0.081}, "rms_displacement_along_one_axis_at_0_K_Å": {"Al": 0.051, "As": 0.04, "P": 0.048}, "rms_displacement_by_axis_at_298_K_Å": {"Al": {"c": 0.087, "perpendicular to c": 0.087}, "As": {"c": 0.081, "perpendicular to c": 0.081}, "P": {"c": 0.081, "perpendicular to c": 0.082}}}, "ground_state": {"method": "r²SCAN", "program": "dft", "energy_above_hull_meV_per_atom": 3, "magnetic_order": "none"}, "notes_on_the_results": {"notes": ["The zone's boundary is listed only where a wave doubles the cell. The softest mode there has 64% of its kinetic energy on As and 28% on Al. As moves furthest."]}, "run_times": {"this_property": ["r²SCAN single point, 9 runs (8 atoms, 128 k-points): 10 to 21 s each on 4 vCPUs (AMD EPYC), summing to 2.7 min.", "r²SCAN single point, 22 runs (16 atoms, 64 k-points): 10 to 16 s each on 16 vCPUs (AMD EPYC), summing to 4.4 min.", "r²SCAN DFPT permittivity and Born charges with their ground state (8 atoms, 5×5×5 k-mesh, 7×7×7 k-mesh for the density and further k-points of its own for the field's response): 25 s on 16 vCPUs (AMD EPYC).", "phonopy, phonon spectrum and thermal properties from given force constants (8 atoms): 3 s on 4 vCPUs (AMD EPYC).", "phonopy, phonon density of states from given force constants (8 atoms): 2 s on 4 vCPUs (AMD EPYC).", "phonopy, phonon dispersion from given force constants (8 atoms): 2 s on 4 vCPUs (AMD EPYC).", "Together these used 89 vCPU-minutes."]}}